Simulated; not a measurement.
{"formula": "Cu5Sc5O13", "space_group": "P1", "property": "infrared spectrum", "method": {"name": "PBEsol+U (U = 7 eV on Cu), from the harmonic vibrations at Γ and the Born charges", "program": "dft", "known_error": "In our tests of r²SCAN on 200 measured infrared and Raman lines of 41 crystals, half of the frequencies were within 1.6% and nine in ten within 7%, soft ones worst, but no intensity was compared with a measurement; none of those tests was on a magnet or was in PBEsol+U."}, "notes": ["By symmetry, the optical modes are 66A, seen in both Raman and infrared spectra.", "Only a few kinds of bond are examined in naming a mode's motion, so it may also stretch others.", "The lines are at their harmonic, transverse frequencies. Stability away from Γ wasn't calculated. Intensities are areas, averaged over directions and for a mole of the formula as it's written. A relative one has the largest as 100. Only the main shares of the kinetic energy are given.", "The remaining notes are on the crystal's structure and ground state.", "r²SCAN can choose the wrong magnetic order, or give one to a crystal that really has none."], "caution": "Some of these results are doubtful; see the notes after them.", "structure": {"cell": {"a": 5.748, "b": 5.948, "c": 8.702, "alpha": 71.32, "beta": 70.71, "gamma": 81.2}, "sites": [["Cu", "1a", 0, 0, 0], ["Cu", "1a", 0.16, 1.0007, 0.6283], ["Cu", "1a", 0.3537, 0.0085, 0.2411], ["Cu", "1a", 0.5577, 1, 0.8449], ["Cu", "1a", 0.7501, 0.0157, 0.4428], ["Sc", "1a", 0.0619, 0.5141, 0.3305], ["Sc", "1a", 0.2613, 0.4582, 0.9442], ["Sc", "1a", 0.4607, 0.5545, 0.524], ["Sc", "1a", 0.6643, 0.5118, 0.1282], ["Sc", "1a", 0.8616, 0.4602, 0.7379], ["O", "1a", 0.1625, 0.67, 0.7115], ["O", "1a", 0.1643, 0.3328, 0.5536], ["O", "1a", 0.2903, 0.0557, 0.0381], ["O", "1a", 0.3415, 0.3321, 0.1846], ["O", "1a", 0.3866, 0.6872, 0.2847], ["O", "1a", 0.4232, 0.9568, 0.446], ["O", "1a", 0.5272, 0.3358, 0.7482], ["O", "1a", 0.5726, 0.6648, 0.8963], ["O", "1a", 0.7424, 0.3426, 0.3713], ["O", "1a", 0.813, 0.6899, 0.4996], ["O", "1a", 0.8956, 0.0486, 0.8035], ["O", "1a", 0.9147, 0.3235, 0.979], ["O", "1a", 0.9911, 0.6703, 0.0928]], "relaxed_in": "r²SCAN", "starting_structure": "a calculated one from the Materials Project"}, "values": {"infrared_active_lines": 66, "strongest_line_cm-1": null}, "ground_state": {"method": "r²SCAN", "program": "dft", "energy_above_hull_meV_per_atom": 59, "magnetic_order": "ferrimagnetic"}, "notes_on_the_results": {"notes": ["For one entry of the Born tensor of the site O6, PBEsol+U, on its own structure, gives 2.40 e and HSE06 gives −0.73 e. So large a difference is rare in our runs, and either calculation's Born charges may be far off, as may any figure that rests on them.", "In r²SCAN the gap is under 0.3 eV, so the crystal was relaxed again in PBEsol+U, with a U of 7 eV on Cu. These results are for that crystal, and the structure that is given is the one from which it began. The new cell is 0.2% smaller, and its gap on the k-mesh is 0.20 eV. In PBEsol+U the gap is only 0.17 eV, under the 0.3 eV that we ask of an infrared spectrum. So the spectrum's numbers are only as calculated, and none but the number of lines counts as a value.", "The Born charges, as means over directions and each element's atoms, are 1.63 for Cu, 3.94 for Sc and −2.14 for O. A line's dipole needn't follow from the mean Born charges, since their principal values run from −2.54 to 3.37 for Cu, from 1.79 to 7.15 for Sc and from −6.02 to 3.78 for O.", "The remaining notes are on the crystal's structure and ground state.", "Without a U, the gap in r²SCAN of a compound with moments on an open d shell can be several times too narrow."]}, "run_times": {"this_property": ["PBEsol+U single point, 4 runs (23 atoms, spin-polarised): from 16 s (45 k-points) to 68 s (192 k-points) on 16 vCPUs, summing to 2.9 min.", "PBEsol+U single point, 2 runs (23 atoms, 24 k-points, spin-polarised, light settings): 27 to 34 s each on 4 vCPUs (AMD EPYC).", "PBEsol+U search for the lowest filling of the orbitals, 2 runs (23 atoms, 12 k-points, spin-polarised, light settings): 38 s to 3.5 min each on 4 vCPUs (AMD EPYC).", "PBEsol+U relaxation (23 atoms, 75 k-points, spin-polarised, 6 steps): 33 s on 16 vCPUs (AMD EPYC).", "PBEsol+U single point with band energies, 3 runs (23 atoms, 196 k-points, spin-polarised): from 55 s (bands at 45 k-points) to 1.9 min (bands at 286 k-points) on 16 vCPUs (AMD EPYC), summing to 3.8 min.", "PBEsol+U DFPT Γ-point phonons, permittivity and Born charges with their ground state (23 atoms, 196 k-points, further k-points of its own for the field's response, spin-polarised): 29 min on 16 vCPUs (AMD EPYC).", "Together these used 10 vCPU-hours."]}}